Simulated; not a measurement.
{"formula": "PtAu2Zn3", "space_group": "C2/c", "property": "relaxed structure and formation energy", "method": {"name": "r²SCAN", "program": "dft", "known_error": "On alloys and other crystals with few anions or none in our tests, it missed measured formation enthalpies by 0.05 eV per atom and volumes by 1.5% on average. Its competing phases and elements may have used any of our builds. Put on one zero, their energies agreed within 0.13 meV per atom in nine of ten, but about one magnetic run in fifty ended in another state."}, "notes": ["A learned potential took the relaxation's first steps, and DFT finished it. No distortion of lower symmetry was looked for, except any that an order of spins or orbitals brings, so the crystal may be unstable against one.", "The values with spin–orbit coupling rest on a further run, with no atom moved. All the others leave it out.", "The hull is built from a list of measured and predicted phases of these elements, in the same method. Most of those were relaxed by a learned potential and then loosely by DFT, which in a few left the potential's cell as it was.", "In our tests the cohesive energies of 22 transition metals missed by 0.4 eV per atom on average, and a compound carries its elements' errors in proportion.", "The states at the Fermi level are averaged over about 0.1 eV.", "A label such as Zn1 counts that element's sites, in the structure's order.", "The formation energy is relative to fcc Pt, fcc Au and hcp Zn.", "Our list of phases has no other structure of this formula, so none was compared."], "structure": {"cell": {"a": 13.826, "b": 5.33, "c": 5.013, "beta": 97.34}, "sites": [["Pt", "4e", 0, 0.141, 0.25], ["Au", "8f", 0.1707, 0.3779, 0.0983], ["Zn", "4e", 0, 0.6381, 0.25], ["Zn", "8f", 0.1571, 0.1176, 0.5881]], "relaxed_in": "r²SCAN", "before_relaxation": {"source": "a calculated one from the Alexandria database", "space_group": "C2/c", "cell": {"a": 13.874, "b": 5.384, "c": 5.127, "beta": 97.18}, "sites": [["Pt", "4e", 0, 0.1389, 0.25], ["Au", "8f", 0.1705, 0.3816, 0.0972], ["Zn", "4e", 0, 0.638, 0.25], ["Zn", "8f", 0.1576, 0.1151, 0.5852]]}}, "values": {"formation_energy_eV_per_atom": -0.316, "energy_above_hull_meV_per_atom": 50, "cohesive_energy_eV_per_atom": 3.14, "band_gap_eV": 0.0, "states_at_fermi_level_per_eV_per_atom": 0.29, "unenhanced_sommerfeld_coefficient_mJ_per_K2_per_mol_of_atoms": 0.68, "density_g_per_cm3": 14.23, "volume_Å3_per_atom": 15.27, "magnetic_order": "none", "formation_energy_with_spin_orbit_eV_per_atom": -0.313, "band_gap_with_spin_orbit_eV": 0.0, "states_at_fermi_level_with_spin_orbit_per_eV_per_atom": 0.3, "dimensions_of_bonding": 3, "is_polar": false, "nearest_neighbours_Å": {"Pt–Zn": 2.58, "Au–Zn": 2.65}, "neighbours": {"Pt": "8 Zn at 2.58 to 2.78 Å, 2 Au at 2.86 Å and 2 Pt at 2.92 Å [cuboctahedron]", "Au": "8 Zn at 2.65 to 2.96 Å, 3 Au (2 at 2.82 and 1 at 2.86 Å) and 1 Pt at 2.86 Å [cuboctahedron]", "Zn1": "4 Pt (1 at 2.65, 1 at 2.68 and 2 at 2.77 Å), 4 Zn (2 at 2.74 and 2 at 2.91 Å) and 4 Au (2 at 2.75 and 2 at 2.92 Å) [cuboctahedron]", "Zn2": "2 Pt at 2.58 and 2.78 Å, 6 Au at 2.65 to 2.96 Å and 4 Zn (1 at 2.74, 2 at 2.80 and 1 at 3.15 Å) [cuboctahedron]"}, "lowest_mixture_of_other_formulas": [{"formula": "AuZn", "space_group": "P2_13", "share_of_atoms": 0.667, "formation_energy_eV_per_atom": -0.232, "structure_is_by_analogy": true}, {"formula": "PtZn", "space_group": "P4/mmm", "share_of_atoms": 0.333, "formation_energy_eV_per_atom": -0.632, "structure_is_from": "the Materials Project"}], "energy_above_that_mixture_meV_per_atom": 50}, "notes_on_the_results": {"notes": ["The AuZn in the mixture lies 10 meV per atom below a measured form, which is in space group Pm-3m (COD 1510322).", "No lower state came from starting with parallel or opposed spins."]}, "run_times": {"relaxation_and_ground_state": ["The learned potential PET-MAD, first guess at the structure, which DFT may not use (12 atoms): 16 s on 4 vCPUs (Intel Xeon).", "r²SCAN single point, 5 runs (12 atoms): from 12 s (60 k-points, spin-polarised) to 27 s (240 k-points, light settings) on 4 vCPUs, summing to 1.8 min.", "r²SCAN single point, 9 runs: from 14 s (12 atoms, 192 k-points, spin-polarised, light settings) to 38 s (24 atoms, 120 k-points, spin-polarised, light settings) on 16 vCPUs, summing to 3.3 min.", "r²SCAN relaxation, 2 runs (12 atoms): 16 s (480 k-points, 5 steps) and 21 s (216 k-points, 7 steps) on 16 vCPUs.", "r²SCAN single point with band energies (12 atoms, 240 k-points, bands at 348 k-points): 23 s on 16 vCPUs (Intel Xeon).", "r²SCAN single point with density of states (12 atoms, 120 k-points, 960-point k-mesh for the density of states): 10 s on 16 vCPUs (Intel Xeon).", "r²SCAN+SOC single point with density of states (12 atoms, 120 k-points, 960-point k-mesh for the density of states): 47 s on 16 vCPUs (AMD EPYC).", "Together these used 93 vCPU-minutes."]}}